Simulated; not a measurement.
{"title": "Later ligand exchange, on amorphous Ta₂O₅ with 4.7 OH per nm²: first ZrCp(NMe₂)₃ binds at O–H and loses NMe₂ as HNMe₂; and in this step the grafted group loses NMe₂ as HNMe₂ to another O–H", "sort": "later ligand exchange", "process": "Steps of this sort occur in a precursor's half-cycle of atomic layer deposition. These molecules and this surface are one of many combinations that were calculated for comparison, and need not be a working process.", "equation": "O–H* + O–Zr(C₅H₅)(NMe₂)₂* → (O)₂Zr(C₅H₅)(NMe₂)* + HNMe₂", "notation": "A star marks what is bound to the surface. The atoms before a grafted atom count the surface's hydrogens that its ligands have taken, and it may be bonded to more. Cp is cyclopentadienyl and NMe₂ is dimethylamido.", "surface": "amorphous Ta₂O₅ with 4.7 OH per nm², carrying the product of O–H* + ZrCp(NMe₂)₃ → O–Zr(C₅H₅)(NMe₂)₂* + HNMe₂. Its Zr atom is bonded to one O of the face's own. Beyond those equations, a proton has moved between the face's own groups, making an OH₂ bonded to one Ta", "molecules": ["ZrCp(NMe₂)₃, (cyclopentadienyl)tris(dimethylamido)zirconium", "HNMe₂, dimethylamine"], "series": [{"series": "on several surfaces: first ZrCp(NMe₂)₃ binds at X–H and loses NMe₂ as HNMe₂; and in this step the grafted group loses NMe₂ as HNMe₂ to another X–H", "what_changes": "the surface", "here": "amorphous Ta₂O₅ with 4.7 OH per nm²"}, {"series": "on amorphous Ta₂O₅ with 4.7 OH per nm²: first M(C₅H₅)(NMe₂)₃ binds at O–H and loses NMe₂ as HNMe₂; and in this step the grafted group loses NMe₂ as HNMe₂ to another O–H", "what_changes": "the central atom M", "here": "Zr"}, {"series": "on amorphous Ta₂O₅ with 4.7 OH per nm²: first a precursor of Zr binds at O–H and loses NMe₂ as HNMe₂; and in this step the grafted group loses NMe₂ as HNMe₂ to another O–H", "what_changes": "the rest of the precursor", "here": "ZrCp(NMe₂)₃"}, {"series": "on amorphous Ta₂O₅ with 4.7 OH per nm²: ZrCp(NMe₂)₃ loses one NMe₂ after another, the first as it arrives from the gas", "what_changes": "the number of ligands already lost", "here": 1}], "method": {"slab": "The slab was cut from a glass that the learned potential PET-MAD-S 1.6 quenched from the melt, and that r²SCAN+rVV10 relaxed to zero stress. Its lower part is held, and carries three split water molecules. That potential placed the water, and annealed the slab, and r²SCAN+rVV10 then chose among several forms. This is one patch of 1.3 nm² of one glass, whose sites differ from each other and from other patches'. For this record DFT relaxed all but the 49 held atoms of the slab's 130 (Ta₂₄ZrC₉H₂₈N₂O₆₆), in a periodic cell of 11.13 by 11.42 Å at 92° (1.27 nm²) that is 30 Å high.", "dft": "Plane-wave PAW DFT in our DFT code, with a cutoff of 540 eV (around which the plane waves fade out), the Γ point alone, Gaussian smearing of 0.01 eV and a dipole correction. Each gas is one molecule in a box, at the same cutoff. Structures were converged on r²SCAN+rVV10's own forces, to 0.03 eV/Å unless a doubt says otherwise, by our optimiser, in which a learned potential only chooses the next point. Each energy is then a single point with a search for lower electronic states, magnetic ones included. The values in HSE06-D3(BJ), rev-vdW-DF2, RPBE and ωB97M-V are such single points on r²SCAN+rVV10's structures, and not those methods' own minima or saddles. RPBE has no dispersion term, so can put a state that dispersion binds, as it does a large adsorbed molecule, far too high.", "search": "Paths were searched with the potential PET-MAD (PET-MAD-S 1.6, learned from r²SCAN without spin), with D3(BJ) added. From 8 choices of reacting atoms it relaxed 338 poses with the bonds half made, tried to climb from 34 of them to saddles, and drove the bonds from 20 other starts, and found 39 paths, repeats included. The choices were of these sorts: at an OH bonded to one Ta, with that group's own hydrogen; at an OH₂ bonded to one Ta, with that group's own hydrogen; at an O atom bonded to two Ta, with the proton of a neighbour, an OH bonded to one Ta. A second learned potential made 181 further searches for saddles. The path that is given began as the second potential's proposal. 4 of the lowest paths were then tried in DFT. The record gives one that runs downhill from the gas if there is one, and otherwise the lowest, preferring those without side reactions. Each saddle has a negative curvature in DFT, and was followed down on both sides. A lower path, or another reaction altogether, may exist.", "zero_point_terms": "They are harmonic, from the vibrations of 14 atoms at and around the reacting bonds, with all the others held. Each is for r²SCAN+rVV10's own states, and needn't suit a method whose value is between others.", "warnings": "The optimiser's points go through the program's interface for dynamics, which can warn of a trajectory's energy whenever the search jumps to an unrelated structure. A real change of electronic state at a given structure shows against its single point, and is then listed as a doubt."}, "known_errors": ["This sort of step missed our check against measurements. Against 4 measured apparent activation energies, of silanes with silica's OH and of water with Al–CH₃, with zero-point terms added, r²SCAN+rVV10 was off by 0.27 eV on average (31% of their mean size), and too low in 2. On the same structures the error was 0.26 eV (30%) in HSE06-D3(BJ), 0.28 eV (33%) in rev-vdW-DF2, 0.48 eV (56%) in RPBE. Of 5 differences over 0.3 eV between those cases, r²SCAN+rVV10 had the right sign in 3, and was off by 0.45 eV (55%) on average. One reference was measured in supercritical CO₂, and one is our slope through two measured rates. No barrier of a metal precursor, or on a nitride, was checked. As a rough test of energies, one molecule's ligand exchanges in r²SCAN+rVV10 released this share of a whole cycle's measured heat, which includes the film's condensation: 72% for Al₂O₃.", "In 97 random steps of this kind, searched with one potential, a second search with twice the tries found a path more than 0.1 eV lower, or one with no barrier, in 16, where barriers averaged 0.9 eV. Three slower ones hadn't ended, and neither search can find a mechanism that wasn't among its routes.", "On our structures, mostly of non-metals, VASP's single points repeated 133 of r²SCAN+rVV10's barriers to 0.008 eV on average (1% of their mean size), and 159 reaction energies to 0.012 eV (1%). A finer k-mesh moved such values by under 0.01 eV on average (under 1%), and by 0.17 eV at most.", "Energies are electronic ones, extrapolated to no smearing, with no zero-point, thermal or entropy terms and no spin–orbit coupling. They hold for this slab and coverage, and the slab's size wasn't varied for this case."], "doubts": ["Some of these results are doubtful; see the notes after them."], "reacting_bonds": {"site_and_mechanism": "at an OH₂ bonded to one Ta, with that group's own hydrogen", "bonds_to_form": ["H98–N114", "Zr102–O97"], "bonds_to_break": ["O97–H98"], "bonds_free_to_break_or_stay": ["Zr102–N114"]}, "outcome": "One saddle was found on the path. The path's largest rise is from the path's end to the products apart.", "values": [{"quantity": "barrier, for a later part of the step", "definition": "The energy of the saddle less that of the path's start.", "eV": null}, {"quantity": "reverse barrier, for a part of the step", "definition": "The energy of the saddle less that of the path's end.", "eV": null}, {"quantity": "largest rise", "definition": "Each method's own largest rise from one state to a later one, between the reactants and the products, among the states that it calculated. In r²SCAN+rVV10 it's from the path's end to the products apart. In RPBE it would be the barrier, and is left out.", "eV": {"r²SCAN+rVV10": 0.93, "HSE06-D3(BJ)": 0.87, "rev-vdW-DF2": 0.77, "RPBE": null, "ωB97M-V": 1.0}, "agreement": "The slab's 4 methods with dispersion span 0.23 eV, or 25% of r²SCAN+rVV10's value.", "zero_point_term_to_add_eV": {"r²SCAN+rVV10": -0.11}}, {"quantity": "reaction energy", "definition": "The energy of the products apart less that of the surface before the step. It's negative where the step releases energy. The surface after was relaxed from this path's end, and may not be in its lowest form.", "eV": {"r²SCAN+rVV10": -0.09, "HSE06-D3(BJ)": -0.13, "rev-vdW-DF2": -0.03, "RPBE": -0.21, "ωB97M-V": -0.22}, "agreement": "The slab's 4 methods with dispersion agree on the sign, and span 0.19 eV. RPBE, without dispersion, has the same sign as r²SCAN+rVV10.", "zero_point_term_to_add_eV": {"r²SCAN+rVV10": -0.03}}, {"quantity": "reaction energy to the lowest product found", "definition": "The same equation's energy, to the lowest product of a separate search over sites and conformers, which a learned potential proposed and DFT relaxed. No path to that product was calculated. This case's series take this value. Its route or site, before it relaxed: at an OH bonded to one Ta, with that group's own hydrogen. In it O94 is bonded to Ta77 and Zr102.", "eV": {"r²SCAN+rVV10": -0.45, "HSE06-D3(BJ)": -0.43, "rev-vdW-DF2": -0.4, "RPBE": -0.63, "ωB97M-V": -0.54}, "agreement": "The slab's 4 methods with dispersion agree on the sign, and span 0.14 eV, or 31% of r²SCAN+rVV10's value. RPBE, without dispersion, has the same sign as r²SCAN+rVV10."}, {"quantity": "reaction energy before anything leaves", "definition": "The energy of the path's end less that of the surface before the step.", "eV": {"r²SCAN+rVV10": -1.03, "HSE06-D3(BJ)": -1.0, "rev-vdW-DF2": -0.8, "RPBE": 0.13, "ωB97M-V": -1.22}, "agreement": "The slab's 4 methods with dispersion agree on the sign, and span 0.42 eV, or 41% of r²SCAN+rVV10's value. RPBE, without dispersion, has the opposite sign to r²SCAN+rVV10.", "zero_point_term_to_add_eV": {"r²SCAN+rVV10": 0.08}}, {"quantity": "desorption energy of what leaves", "definition": "The energy of the products apart less that of the path's end. It includes the surface's relaxation afterwards, and no barrier to it was searched for.", "eV": {"r²SCAN+rVV10": 0.93, "HSE06-D3(BJ)": 0.87, "rev-vdW-DF2": 0.77, "RPBE": -0.34, "ωB97M-V": 1.0}, "agreement": "The slab's 4 methods with dispersion agree on the sign, and span 0.23 eV, or 25% of r²SCAN+rVV10's value. RPBE, without dispersion, has the opposite sign to r²SCAN+rVV10.", "zero_point_term_to_add_eV": {"r²SCAN+rVV10": -0.11}}], "notes": ["The first search's path had its top at -0.26 eV from the surface before the step in r²SCAN+rVV10, and a saddle at which none of the step's bonds was clearly changing. So the search was repeated from another seed. That gave a path whose saddles and end reach -0.11 eV, and whose last energy, with any further reactions, is -0.34 eV. It was less sound or not clearly better, so this record gives the first. The first's last energy is -0.09 eV.", "No rate is given, since the barrier or the vibrations that were calculated don't support one."], "states": {"about": "All of these are r²SCAN+rVV10's, unless a key names another method. An atom's number is its place in the cell, and a bonded neighbour is any atom within about 1.3 times the sum of the covalent radii, which at a saddle can be a mere contact. Energies count from the surface before the step, with any arriving gas far away. An imaginary wavenumber is from DFT's curvature along a direction that the optimiser's model gave, so its size is a lower limit. Stiff vibrations are the harmonic ones above 1300 cm⁻¹, of the atoms around the reacting bonds alone. A slab's gap and edges are those of the whole thin slab at its k-points, surface states and underside included, so they aren't the material's own. Where a molecule has no bound empty level, its LUMO is a state of its box. The dipole is the whole cell's, and is positive where its positive end is on top.", "in_order": [{"state": "the surface before the step", "is": "a minimum", "energy_eV": 0.0, "lengths_Å": {"H98–N114": 5.54, "Zr102–O97": 4.95, "O97–H98": 0.97, "Zr102–N114": 2.13}, "bonded_neighbours_Å": {"O97": "H98 0.97, H101 0.98, Ta76 2.36", "H98": "O97 0.97", "Zr102": "O100 1.97, N123 2.03, N114 2.13, C104 2.52, C103 2.53, C105 2.54, C106 2.55, C107 2.55, C124 2.81", "N114": "C113 1.46, C115 1.46, Zr102 2.13"}, "bader_charges_e": {"O97": -1.2, "H98": 0.61, "Zr102": 2.36, "N114": -1.23}, "gap_eV": {"r²SCAN+rVV10": 2.52, "HSE06-D3(BJ)": 3.43}, "band_edges_from_the_vacuum_eV": {"r²SCAN+rVV10": {"highest_filled": -4.99, "lowest_empty": -2.47}, "HSE06-D3(BJ)": {"highest_filled": -5.57, "lowest_empty": -2.14}}, "dipole_e_Å": 0.63}, {"state": "the path's start", "is": "a minimum", "energy_eV": -0.41, "lengths_Å": {"H98–N114": 1.05, "Zr102–O97": 4.11, "O97–H98": 1.65, "Zr102–N114": 2.29}, "bonded_neighbours_Å": {"O97": "H101 0.96, Ta76 2.03", "H98": "N114 1.05", "Zr102": "O100 1.89, N123 2.05, N114 2.29, C106 2.50, C105 2.52, C107 2.55, C104 2.55, C103 2.59", "N114": "H98 1.05, C115 1.47, C113 1.48, Zr102 2.29"}, "bader_charges_e": {"O97": -1.22, "H98": 0.5, "Zr102": 2.36, "N114": -1.2}, "gap_eV": {"r²SCAN+rVV10": 3.42, "HSE06-D3(BJ)": 4.32}, "dipole_e_Å": 1.11}, {"state": "the saddle", "is": "a saddle", "energy_eV": -0.26, "lengths_Å": {"H98–N114": 1.03, "Zr102–O97": 3.28, "O97–H98": 1.98, "Zr102–N114": 2.35}, "angles_deg": {"O97–H98–N114": 125, "Zr102–N114–H98": 103, "H98–O97–Zr102": 57, "N114–Zr102–O97": 54}, "imaginary_wavenumber_per_cm": 37, "bonded_neighbours_Å": {"O97": "H101 0.96, Ta76 2.03", "H98": "N114 1.03", "Zr102": "O100 1.90, N123 2.05, N114 2.35, C106 2.51, C107 2.52, C105 2.53, C104 2.55, C103 2.56", "N114": "H98 1.03, C115 1.47, C113 1.48, Zr102 2.35"}, "bader_charges_e": {"O97": -1.25, "H98": 0.45, "Zr102": 2.37, "N114": -1.15}, "gap_eV": {"r²SCAN+rVV10": 3.37, "HSE06-D3(BJ)": 4.27}, "dipole_e_Å": 1.13}, {"state": "the path's end", "is": "a minimum", "energy_eV": -1.03, "lengths_Å": {"H98–N114": 1.02, "Zr102–O97": 2.19, "O97–H98": 3.31, "Zr102–N114": 2.54}, "bonded_neighbours_Å": {"O97": "H101 0.96, Ta76 2.13, Zr102 2.19", "H98": "N114 1.02", "Zr102": "O100 2.04, O97 2.19, O81 2.68, N123 2.06, N114 2.54, C104 2.55, C105 2.56, C103 2.58, C106 2.59, C107 2.60", "N114": "H98 1.02, C115 1.47, C113 1.48, Zr102 2.54"}, "bader_charges_e": {"O97": -1.27, "H98": 0.38, "Zr102": 2.44, "N114": -1.09}, "gap_eV": {"r²SCAN+rVV10": 2.54, "HSE06-D3(BJ)": 3.42}, "dipole_e_Å": 0.7, "other_bonds_since_the_reactants": "O81–Zr102 formed"}, {"state": "the surface after the step", "is": "a minimum", "lengths_Å": {"Zr102–O97": 2.13}, "stiff_vibrations_per_cm": [3825], "bonded_neighbours_Å": {"O97": "H101 0.96, Zr102 2.13, Ta76 2.15", "Zr102": "O100 1.98, O97 2.13, O81 2.60, N123 2.05, C105 2.54, C103 2.54, C104 2.54, C107 2.55, C106 2.56"}, "bader_charges_e": {"O97": -1.28, "Zr102": 2.43}, "gap_eV": {"r²SCAN+rVV10": 2.48, "HSE06-D3(BJ)": 3.37}, "band_edges_from_the_vacuum_eV": {"r²SCAN+rVV10": {"highest_filled": -5.09, "lowest_empty": -2.6}, "HSE06-D3(BJ)": {"highest_filled": -5.65, "lowest_empty": -2.28}}, "dipole_e_Å": 0.53, "other_bonds_since_the_reactants": "O81–Zr102 formed"}, {"state": "the leaving gas", "is": "a molecule of C₂H₇N", "lengths_Å": {"H98–N114": 1.01}, "bonded_neighbours_Å": {"H98": "N114 1.01", "N114": "H98 1.01, C113 1.45, C115 1.45"}, "bader_charges_e": {"H98": 0.34, "N114": -1.03}, "homo_lumo_gap_eV": {"r²SCAN+rVV10": 5.15, "HSE06-D3(BJ)": 5.61}}]}, "structures": {"about": "Positions in Å of the reacting groups and the atoms that hold them, with the vacuum along +z. The slab is periodic in its plane, so two bonded atoms may be printed a cell apart. The minima and saddles are r²SCAN+rVV10's.", "the path's start": "Ta76 1.77 5.87 14.04; O97 2.24 4.95 15.79; H98 1.67 5.75 17.12; H101 1.96 4.03 15.82; Zr102 1.87 8.28 18.16; C113 2.34 5.34 18.96; N114 1.38 6.05 18.09; C115 0.02 5.52 18.27; H116 2.12 5.53 20.01; H117 2.30 4.26 18.77; H118 3.36 5.67 18.74; H119 0.02 4.43 18.23; H120 -0.39 5.84 19.24; H121 -0.62 5.89 17.48", "the saddle": "Ta76 1.77 5.88 14.00; O97 2.31 5.12 15.80; H98 0.94 5.05 17.22; H101 3.16 4.67 15.81; Zr102 1.89 7.53 17.99; C113 2.20 4.48 18.69; N114 1.09 5.33 18.20; C115 -0.12 5.10 19.00; H116 2.34 4.67 19.75; H117 1.97 3.42 18.52; H118 3.12 4.72 18.16; H119 -0.33 4.02 19.08; H120 0.05 5.49 20.01; H121 -0.97 5.58 18.55", "the path's end": "Ta76 1.78 5.88 13.87; O97 2.27 5.30 15.86; H98 -0.76 4.84 17.12; H101 3.15 4.94 15.95; Zr102 1.54 6.72 17.36; C113 0.66 3.40 17.15; N114 0.09 4.67 17.66; C115 -0.34 4.44 19.05; H116 1.62 3.23 17.64; H117 -0.01 2.57 17.36; H118 0.83 3.47 16.08; H119 -0.83 3.46 19.15; H120 0.53 4.45 19.70; H121 -1.05 5.20 19.36"}, "notes_on_the_results": {"doubts": ["The prepared surface is metastable. In r²SCAN+rVV10 the step before also gave a product 0.56 eV lower, in which a further proton or ligand had moved.", "At the path's start O97–H98 parted already. No saddle was located for that, and one may lie higher.", "At the saddle none of the step's own bonds is clearly forming or breaking: each is either well beyond a bond's length or little changed by the unstable mode, in which H101 moves most. So it's either a very loose saddle or that of another motion on the way, such as a group's turning. Values that rest on it are this path's, and a better path may lie lower.", "The barrier counts from the path's start, in which a bond has already changed, and which lies 0.41 eV below the surface from which the reaction energy counts."]}, "run_times": ["search for the lowest product with the learned potential PET-MAD and D3(BJ), 2 runs (130 to 140 atoms): 894 to 1,187 s each on 16 vCPUs (AMD EPYC).", "first guesses at the step's saddles with the learned potential PET-MAD and D3(BJ), 3 runs (130 to 140 atoms): 713 to 874 s each on 16 vCPUs (AMD EPYC).", "relaxations with a learned potential, and not DFT, 2 runs (120 to 130 atoms): 14 to 55 s each on one shared H100.", "checks of the proposed structures with the learned potential PET-MAD and D3(BJ), 4 runs (130 to 140 atoms): 115 to 588 s each on 8 vCPUs (AMD EPYC, Intel Xeon).", "r²SCAN+rVV10 relaxation in our DFT code, with the learned potential PET-MAD choosing the steps, 14 runs (102 to 130 atoms): 77 to 604 s each on 16 vCPUs (AMD EPYC, Intel Xeon).", "r²SCAN+rVV10 single point in our DFT code, with a search for lower electronic states, 20 runs (102 to 130 atoms): 96 to 427 s each on 16 vCPUs (AMD EPYC, Intel Xeon, Intel Xeon 6975P-C, Intel Xeon Platinum 8488C).", "r²SCAN+rVV10 relaxation of a molecule in our DFT code, with the learned potential PET-MAD choosing the steps (38 atoms): 38 s on 16 vCPUs (AMD EPYC).", "r²SCAN+rVV10 single point of a molecule in our DFT code, with a search for lower electronic states (38 atoms): 39 s on 16 vCPUs (AMD EPYC).", "search for the step's paths with the learned potential PET-MAD and D3(BJ), 2 runs (130 atoms): 8,352 to 10,546 s each on 16 vCPUs (AMD EPYC).", "searches for saddles and their ends with a learned potential, and not DFT, 6 runs (130 atoms): 34 to 296 s each on one shared H100.", "turning groups about their bonds, with no energies, 2 runs: 3 s each on 4 vCPUs (AMD EPYC).", "r²SCAN+rVV10 search for saddles and their ends in our DFT code, with the learned potential PET-MAD choosing the steps, 2 runs (130 atoms): 3,874 to 4,183 s each on 16 vCPUs (AMD EPYC).", "r²SCAN+rVV10 relaxation of a molecule in our DFT code, with the learned potential PET-MAD choosing the steps, 4 runs (10 atoms): 17 to 29 s each on 8 vCPUs (AMD EPYC).", "r²SCAN+rVV10 single point of a molecule in our DFT code, with a search for lower electronic states, 4 runs (10 atoms): 19 to 24 s each on 8 vCPUs (AMD EPYC).", "rev-vdW-DF2 single point in our DFT code, with a search for lower electronic states, 2 runs (120 to 130 atoms): 81 to 390 s each on 16 vCPUs (Intel Xeon).", "RPBE single point in our DFT code, with a search for lower electronic states, 2 runs (120 to 130 atoms): 42 to 77 s each on 16 vCPUs (AMD EPYC, Intel Xeon).", "HSE06-D3(BJ) single point in our DFT code, with a search for lower electronic states, 2 runs (120 to 130 atoms): 22 to 24 s each on one H100.", "ωB97M-V single point in our DFT code, with a search for lower electronic states, 2 runs (120 to 130 atoms): 46 to 61 s each on one H100.", "rev-vdW-DF2 single point of a molecule in our DFT code, with a search for lower electronic states, 2 runs (10 atoms): 16 to 17 s each on 8 vCPUs (AMD EPYC).", "RPBE single point of a molecule in our DFT code, with a search for lower electronic states, 2 runs (10 atoms): 7 to 12 s each on 8 vCPUs (AMD EPYC).", "HSE06-D3(BJ) single point of a molecule in our DFT code, with a search for lower electronic states, 2 runs (10 atoms): 19 to 20 s each on 8 vCPUs (AMD EPYC).", "ωB97M-V single point of a molecule in our DFT code, with a search for lower electronic states, 2 runs (10 atoms): 49 to 58 s each on 8 vCPUs (AMD EPYC).", "rev-vdW-DF2 single points on 4 structures in our DFT code, with a search for lower electronic states, 2 runs (130 atoms): 558 to 1,243 s each on 16 vCPUs (Intel Xeon, Intel Xeon 6975P-C).", "RPBE single points on 4 structures in our DFT code, with a search for lower electronic states, 2 runs (130 atoms): 300 to 505 s each on 16 vCPUs (AMD EPYC, Intel Xeon).", "HSE06-D3(BJ) single points on 4 structures in our DFT code, with a search for lower electronic states (130 atoms): 91 s on one H100.", "ωB97M-V single points on 4 structures in our DFT code, with a search for lower electronic states (130 atoms): 195 s on one H100.", "r²SCAN+rVV10 force constants by finite differences in our DFT code, 10 runs (120 to 130 atoms): 342 to 1,618 s each on 16 vCPUs (AMD EPYC, AMD EPYC 9755, Intel Xeon, Intel Xeon 6975P-C).", "r²SCAN+rVV10 force constants by finite differences in our DFT code, 2 runs (10 atoms): 155 to 170 s each on 8 vCPUs (AMD EPYC).", "HSE06-D3(BJ) single points on 4 structures in our DFT code, with a search for lower electronic states (130 atoms): 4,016 s on 16 vCPUs (Intel Xeon).", "ωB97M-V single points on 4 structures in our DFT code, with a search for lower electronic states (130 atoms): 9,023 s on 16 vCPUs (Intel Xeon 6975P-C)."]}